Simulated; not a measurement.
{"formula": "CdBeSe2", "space_group": "Pna2_1", "property": "quasiparticle band gap", "method": {"name": "G₀W₀ from r²SCAN, without phonons or spin–orbit coupling, but for the values that name the coupling", "program": "dft", "known_error": "In our tests on 44 semiconductors without heavy atoms, none an oxide, G₀W₀ from r²SCAN missed the measured band gap by 0.15 eV on average, and was more often too wide."}, "notes": ["For the gap with spin–orbit coupling, each band edge is moved as the coupling moves it in r²SCAN.", "The DFT code gives the quasiparticle levels, and our own scripts extrapolate them in plane waves and k-points and interpolate them onto a denser mesh of k-points."], "structure": {"cell": {"a": 6.785, "b": 8.032, "c": 6.525}, "sites": [["Cd", "4a", 0.0887, 0.1227, 0], ["Be", "4a", 0.0719, 0.6258, 0.0014], ["Se", "4a", 0.0534, 0.5982, 0.6575], ["Se", "4a", 0.109, 0.1518, 0.5961]], "relaxed_in": "r²SCAN", "starting_structure": "a calculated one from the Alexandria database"}, "values": {"band_gap_eV": 3.24, "gap_type": "direct", "valence_top_at": "Γ", "conduction_bottom_at": "Γ", "least_direct_gap_eV": 3.24, "numerical_error_eV": 0.06, "quasiparticle_weight_at_valence_top": 0.79, "quasiparticle_weight_at_conduction_bottom": 0.81, "gap_between_the_same_states_in_r²SCAN_eV": 2.38, "gap_between_the_same_states_with_bare_exchange_eV": 8.5, "band_gap_with_spin_orbit_eV": 3.13, "least_direct_gap_with_spin_orbit_eV": 3.13}, "ground_state": {"method": "r²SCAN", "program": "dft", "energy_above_hull_meV_per_atom": 26, "band_gap_eV": 2.38, "magnetic_order": "none"}, "notes_on_the_results": {"notes": ["On 16 k-points, with the screening and the empty bands cut off at 100 eV, G₀W₀'s gap is an unconverged 3.12 eV. Extrapolating the mesh, from 8 and 16 points, changes that by +0.04 eV. Extrapolating the basis, by runs with harder PAW files and cutoffs of up to 260 eV on a coarser mesh, and by a remainder that is fitted to higher cutoffs in small cells, changes it by +0.08 eV. The numerical error is about ±0.06 eV, mostly from the basis."]}, "run_times": {"this_property": ["G₀W₀@r²SCAN quasiparticle energies with their ground state, 4 runs (16 atoms): from 17 s (2 k-points, 916 bands, 100 eV screening cutoff) to 94 s (2 k-points, 1,823 bands, 165 eV screening cutoff) on 4 vCPUs (AMD EPYC), summing to 3.8 min.", "G₀W₀@r²SCAN quasiparticle energies with their ground state, 2 runs (16 atoms): 57 s (2 k-points, 3,497 bands, 260 eV screening cutoff) and 60 s (16 k-points, 916 bands, 100 eV screening cutoff) on 16 vCPUs (AMD EPYC).", "r²SCAN single point with band energies (16 atoms, 36 k-points, bands at 2 k-points): 18 s on 4 vCPUs (AMD EPYC).", "r²SCAN+SOC single point with band energies (16 atoms, 36 k-points, with a search for the band edges over many further k-points): 27 s on 16 vCPUs (AMD EPYC).", "Together these used 55 vCPU-minutes."]}}